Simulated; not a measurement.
{"formula": "Pd5Sb", "space_group": "C2/m", "property": "electric field gradients and quadrupole couplings", "method": {"name": "r²SCAN", "program": "our DFT code", "known_error": "In our tests on 74 crystals, 83 quadrupole couplings of various elements lay typically 10% from the measured ones, and within 25% four times in five, though small ones can be far off."}, "notes": ["The gradients are for atoms at rest. Vzz is the tensor's principal value of largest size. A coupling is the size of eQVzz/h, for the isotope's tabulated quadrupole moment Q (Stone, IAEA, INDC(NDS)-0833, 2021). A site's number counts its element's sites in the structure's order.", "Spin–orbit coupling is left out, which can move the gradients at and beside Sb. In our tests it moved some heavy elements' by next to nothing, and Bi's in Bi₂Se₃ by over half."], "caution": "Some of these results are doubtful; see the notes after them.", "values": {"sites": {"Pd1": {"Vzz_1e21_V_per_m2": 6.69, "asymmetry": 0.53, "isotope": "105Pd", "quadrupole_coupling_size_MHz": 107, "highest_NQR_line_MHz": 30.5}, "Pd2": {"Vzz_1e21_V_per_m2": -4.47, "asymmetry": 0.96, "isotope": "105Pd", "quadrupole_coupling_size_MHz": 71.4, "highest_NQR_line_MHz": 19.0}, "Pd3": {"Vzz_1e21_V_per_m2": -3.51, "asymmetry": 0.08, "isotope": "105Pd", "quadrupole_coupling_size_MHz": 56.0, "highest_NQR_line_MHz": 16.8}, "Sb": {"Vzz_1e21_V_per_m2": -4.04, "asymmetry": 0.26, "Vzz_axis": "towards a neighbouring Pd", "isotope": "121Sb", "quadrupole_coupling_size_MHz": 53.1, "highest_NQR_line_MHz": 15.7}}}, "structure": {"cell": {"a": 8.695, "b": 4.061, "c": 5.588, "beta": 107.38}, "sites": [["Pd", "2a", 0, 0, 0], ["Pd", "4i", 0.3328, 0, 0.6681], ["Pd", "4i", 0.334, 0, 0.1657], ["Sb", "2c", 0, 0, 0.5]], "relaxed_in": "r²SCAN", "starting_structure": "a calculated one from the Alexandria database"}, "ground_state": {"method": "r²SCAN", "program": "our DFT code", "energy_above_hull_meV_per_atom": 11, "magnetic_order": "none"}, "notes_on_the_results": {"notes": ["By Löwdin's projections, Sb's p orbital along the axis of Vzz holds 1.08 electrons, and the two across it 1.03 each on average. These counts move charge from anions to cations, so they compare only between sites with like neighbours, and to about 0.03 electron. In our tests an imbalance of under 0.2 electron followed the gradient poorly.", "The gradient at Pd1, Pd2 and Pd3 is what is left of large parts that cancel. In our repeats of gradients over 0.3 × 10²¹ V/m² that passed our other checks, our DFT code's and VASP's sizes differed by over a quarter at 3 of 36 sites of Pd and 12 of 55 of Pt.", "At Pd1, Pd2 and Pd3, a coarser mesh of k-points may change the gradient by up to a quarter, or by 0.04 × 10²¹ V/m² where it is small.", "Where the asymmetry is near 1, Vzz's sign and axis say little.", "The remaining notes are on the crystal's structure and ground state.", "The crystal lies 11 meV per atom above another structure of this formula, one built by analogy with a form of Pd₅As, in space group C2/m too but with its atoms arranged differently."]}, "run_times": {"this_property": ["Our DFT code, r²SCAN single point with electric field gradients, 2 runs (6 atoms): 16 s (2,160 k-points) and 35 s (4,320 k-points) on 16 vCPUs (AMD EPYC).", "Our DFT code, r²SCAN single point (6 atoms, 972 k-points): 42 s on 4 vCPUs (AMD EPYC).", "Together these used 16 vCPU-minutes."]}}